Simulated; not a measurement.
{"formula": "Rb2PtI6", "space_group": "Fm-3m", "property": "Seebeck coefficient against doping and temperature", "of": {"carriers": "electrons"}, "method": {"name": "Boltzmann equation at a constant relaxation time, on HSE06's bands with spin–orbit coupling, as our own script fitted them to its levels and r²SCAN's", "program": "The DFT code and BoltzTraP2 26.3.1", "known_error": "In our tests on 16 doped crystals with gaps under 1 eV in r²SCAN, it missed 66 measured coefficients by 20 μV/K in the median, and nine in ten by under 70."}, "notes": ["BoltzTraP2 interpolated the bands from 56 k-points that symmetry leaves distinct, and misses further points near the edges by about 3 meV.", "Each mass is that of one parabolic band with as many electrons and the same conductivity or Seebeck coefficient. Those are of the electrons alone, and count the undoped crystal's own among them.", "While one sign of carrier conducts, the coefficient depends on how the relaxation time changes with energy, and not on its length. The second set of values has scattering in proportion to the density of states, which in doped crystals missed measurements by more, nearly always falling short, and sometimes had the wrong sign.", "The highest power factor is sought among the dopings of 10¹⁷ to 10²¹ per cm³ that give the coefficient the carriers' own sign, and leave the Fermi level within 0.5 eV of the gap.", "Doping only moves the Fermi level in the static crystal's bands, which is crude at 10²¹ per cm³. Phonon drag and polarons are left out, and whether the crystal can be so doped or so heated isn't calculated."], "caution": "Some of these results are doubtful; see the notes after them.", "structure": {"cell": {"a": 11.178}, "sites": [["Rb", "8c", 0.25, 0.25, 0.25], ["Pt", "4a", 0, 0, 0], ["I", "24e", 0.2403, 0, 0]], "relaxed_in": "r²SCAN+rVV10", "starting_structure": "a measured one from the Crystallography Open Database"}, "values": {"net_doping_per_cm3": [1e+18, 1e+19, 1e+20, 1e+21], "seebeck_coefficient_microvolt_per_K": {"300 K": [-447, -254, -94, -22], "600 K": [-540, -343, -161, -42], "900 K": [-495, -395, -207, -59]}, "seebeck_coefficient_with_scattering_by_density_of_states_microvolt_per_K": {"300 K": [-394, -204, -59, 5], "600 K": [-484, -288, -111, -4], "900 K": [-502, -337, -150, -16]}, "conductivity_over_relaxation_time_1e18_per_ohm_m_s": {"300 K": [0.08, 0.79, 7.4, 50], "600 K": [0.074, 0.74, 7.0, 48], "900 K": [0.091, 0.68, 6.5, 45]}, "undoped_seebeck_coefficient_microvolt_per_K": {"600 K": -464, "900 K": -333}, "undoped_seebeck_coefficient_with_scattering_by_density_of_states_microvolt_per_K": {"600 K": -751, "900 K": -526}, "undoped_conductivity_over_relaxation_time_1e18_per_ohm_m_s": {"600 K": 0.0014, "900 K": 0.05}, "undoped_carriers_of_each_sign_per_cm3": {"600 K": 1.4e+16, "900 K": 5.8e+17}, "fermi_level_above_the_conduction_band_bottom_eV": {"300 K": [-0.07, 0.0, 0.1, 0.41], "600 K": [-0.2, -0.07, 0.08, 0.4], "900 K": [-0.33, -0.17, 0.04, 0.38]}, "conductivity_mass_in_electron_masses": {"300 K": [0.35, 0.35, 0.38, 0.56], "600 K": [0.38, 0.38, 0.4, 0.59], "900 K": [0.42, 0.42, 0.44, 0.63]}, "seebeck_mass_in_electron_masses": {"300 K": [0.7, 0.7, 0.72, 0.72], "600 K": [0.72, 0.72, 0.73, 0.7], "900 K": [0.73, 0.73, 0.73, 0.67]}, "highest_power_factor_over_relaxation_time_1e10_W_per_m_K2_s": {"300 K": 6.9, "600 K": 18, "900 K": 30}, "doping_at_that_power_factor_per_cm3": {"300 K": 5e+19, "600 K": 1e+20, "900 K": 2e+20}, "seebeck_coefficient_at_that_power_factor_microvolt_per_K": {"300 K": -132, "600 K": -140, "900 K": -154}, "gap_of_these_bands_eV": 0.91}, "ground_state": {"method": "r²SCAN+rVV10", "program": "dft", "energy_above_hull_meV_per_atom": 0, "magnetic_order": "none"}, "notes_on_the_results": {"notes": ["The bands are r²SCAN's, corrected by a fit to HSE06's own levels at 45 k-points. Near the edges the fit misses a point that is left out of it by about 12 meV, on average.", "The bands have a gap of 0.91 eV, against a gap of 0.40 eV in r²SCAN with spin–orbit coupling.", "Within 0.3 eV of their bottom, the conduction bands have minima at X (3 valleys). Near the valence band's top the fit misses one of HSE06's own levels by 51 meV. Valleys with a barrier of under 15 meV between them count as one.", "The undoped crystal's own electrons and holes change the coefficient by 10 μV/K or more up to 10¹⁸ per cm³ at 900 K, and the second set's often at heavier doping and lower temperature too. Those values hang on the gap, and on giving electrons and holes the same relaxation time.", "The undoped values hang on the gap, and the coefficient above all on the assumption that electrons and holes have the same relaxation time. At 600 K they hold only for a perfect crystal, since a real one's defects can outnumber so few carriers. At 300 K the gap is too wide for the sums to give them.", "The remaining notes are on the crystal's structure and ground state.", "An estimate puts this formula's other structure higher. It rests on a stored DFT result in the DFT code's r²SCAN, shifted by a fit to the scale of the DFT code's r²SCAN+rVV10. Only the shift depends on a structure that a learned potential relaxed.", "In r²SCAN+rVV10, a gap as narrow as this crystal's is often half the real one, or less."]}, "run_times": {"this_property": ["r²SCAN single point, 2 runs (9 atoms): 5 s (3×3×3 k-mesh) and 8 s (5×5×5 k-mesh) on 4 vCPUs (AMD EPYC).", "r²SCAN single point with band energies, 3 runs (9 atoms, 4×4×4 k-mesh): from 10 s (bands at 11 k-points) to 14 s (bands at 12 k-points) on 4 vCPUs (AMD EPYC), summing to 37 s.", "r²SCAN+SOC single point with band energies, 3 runs (9 atoms, 4×4×4 k-mesh): from 6 s (bands at 10 k-points) to 25 s (bands at 57 k-points) on 16 vCPUs, summing to 40 s.", "r²SCAN+SOC single point with band energies (9 atoms, 4×4×4 k-mesh, bands at 3 k-points): 15 s on 4 vCPUs (Intel Xeon).", "Gaussian-process model of a hybrid's correction to the bands, 4 runs: 1 to 2 s each on 4 vCPUs (AMD EPYC), summing to 6 s.", "HSE06+SOC single point with band energies, 4 runs (9 atoms, 16 k-points, light settings): from 64 s (bands at 12 k-points) to 99 s (bands at 9 k-points) on 32 vCPUs (Intel Xeon), summing to 5.7 min.", "BoltzTraP2, band interpolation and Boltzmann transport (9 atoms, 9 bands, 56 irreducible k-points): 3 s on 4 vCPUs (AMD EPYC).", "BoltzTraP2, band interpolation and search for valleys (9 atoms, 9 bands, 56 irreducible k-points): 2 s on 4 vCPUs (AMD EPYC).", "Together these used 3.3 vCPU-hours."]}}